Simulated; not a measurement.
{"formula": "AlNbO4", "space_group": "I4_1md", "property": "effective masses", "method": {"name": "r²SCAN without spin–orbit coupling or phonons, as the bare bands' conductivity masses, averaged over each edge's carriers at 300 K", "program": "The DFT code and BoltzTraP2 26.3.1", "known_error": "In our tests against HSE06 with spin–orbit coupling, r²SCAN's mean masses were 8% off for the electrons of 12 semiconductors and 13% off for the holes of nine, which were mostly too light."}, "notes": ["A carrier's mass is the harmonic mean over directions.", "The distance to the next band is the least at one k-point, among the states within 0.1 eV of the edge.", "The remaining notes are on the crystal's structure and ground state.", "The gap in r²SCAN is typically 20 to 30% too narrow, by our tests."], "structure": {"cell": {"a": 6.467, "c": 5.918}, "sites": [["Al", "4a", 0, 0, 0], ["Nb", "4a", 0, 0, 0.489], ["O", "8b", 0, 0.1945, 0.7653], ["O", "8b", 0, 0.1995, 0.2496]], "relaxed_in": "r²SCAN", "starting_structure": "a calculated one from the Alexandria database"}, "values": {"electron_mass_mₑ": 1.9, "electron_masses_by_direction_mₑ": {"in the ab plane": 4.0, "along c": 0.95}, "electron_density_of_states_mass_mₑ": 2.6, "effective_density_of_conduction_states_at_300_K_per_cm3": 1.1e+20, "conduction_bottom_at": "Γ", "distance_to_the_next_conduction_band_eV": 0.39, "hole_mass_mₑ": 1.8, "hole_masses_by_direction_mₑ": {"in the ab plane": 1.6, "along c": 2.0}, "hole_density_of_states_mass_mₑ": 1.7, "effective_density_of_valence_states_at_300_K_per_cm3": 5.8e+19, "valence_top_at": "Γ", "distance_to_the_next_valence_band_eV": 0.68}, "ground_state": {"method": "r²SCAN", "program": "dft", "energy_above_hull_meV_per_atom": 58, "magnetic_order": "none"}, "notes_on_the_results": {"notes": ["The remaining notes are on the crystal's structure and ground state.", "The crystal lies 58 meV per atom above another structure of this formula, one from the Materials Project in space group C2/m."]}, "run_times": {"this_property": ["r²SCAN single point with band energies, 3 runs (12 atoms, 72 k-points): from 11 s (bands at 47 k-points) to 38 s (bands at 129 k-points) on 4 vCPUs (Intel Xeon), summing to 69 s.", "r²SCAN single point with band energies, 2 runs (12 atoms, 72 k-points, bands at 320 k-points): 12 to 14 s each on 16 vCPUs.", "BoltzTraP2, band interpolation and Boltzmann transport (12 atoms, 3 bands, 211 irreducible k-points): 7 s on 4 vCPUs (Intel Xeon).", "Together these used 12 vCPU-minutes."]}}